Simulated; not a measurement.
{"formula": "TlUGeO5", "space_group": "C2/c", "property": "effective masses", "method": {"name": "r²SCAN+U without spin–orbit coupling or phonons, as the bare bands' conductivity masses, averaged over each edge's carriers at 300 K", "program": "The DFT code and BoltzTraP2 26.3.1"}, "notes": ["A carrier's mass is the harmonic mean over directions.", "The distance to the next band is the least at one k-point, among the states within 0.1 eV of the edge.", "The moments are held in their order, which a real crystal may have lost at 300 K. Another order, even of nearly the same energy, can halve or double a heavy mass.", "Values are capped at 50 mₑ. A heavier mass is only rough, and the interpolation's noise can make it far too light.", "These masses can depend strongly on the U, and with the same U two codes differed by a quarter in one of our tests. Real carriers in such a crystal may hop as small polarons, which are left out.", "In reality an actinide's 5f bands are much changed by spin–orbit coupling and by correlation, which are left out, so the figures for any edge that is made of them are only a rough guide.", "Coordinates of k are in the reciprocal axes of the conventional cell.", "The remaining notes are on the crystal's structure and ground state.", "The ground state's moments on uranium are the spins alone, without the orbital moments that spin–orbit coupling brings. The real moments on uranium, and their order, may be quite different, or they may vanish.", "In our tests on UO₂, CeO₂ and CeF₃, the gap in r²SCAN+U was about 1 to 3 eV too narrow (against the measured gaps in Chen and Kaltsoyannis, J. Phys. Chem. C 126, 11426, 2022; Lukens et al., Chemical Science, 2023; and Itoh et al., Journal of Luminescence, 2009).", "With spin–orbit coupling a gap in r²SCAN+U is usually too narrow, so it needn't be nearer the real one than the gap without.", "r²SCAN+U can choose the wrong magnetic order, or give one to a crystal that really has none."], "caution": "Some of these results are doubtful; see the notes after them.", "structure": {"cell": {"a": 7.443, "b": 9.814, "c": 8.027, "beta": 115.9}, "sites": [["Tl", "4e", 0, 0.3325, 0.25], ["U", "4a", 0, 0, 0], ["Ge", "4e", 0, 0.6887, 0.25], ["O", "4e", 0, 0.0605, 0.25], ["O", "8f", 0.0818, 0.2054, 0.6183], ["O", "8f", 0.1965, 0.419, 0.8933]], "relaxed_in": "r²SCAN+U (U = 1 eV on uranium)", "starting_structure": "a calculated one from the Alexandria database"}, "values": {"electron_mass_mₑ": 3.4, "electron_masses_by_direction_mₑ": {"along b": 2.1, "at 6° from a": 3.4, "at 6° from the normal to the ab plane": 9.0}, "electron_density_of_states_mass_mₑ": 5.4, "effective_density_of_conduction_states_at_300_K_per_cm3": 3.1e+20, "conduction_bottom_at": "zone-boundary point k = (0.5, 0.5, 0)", "distance_to_the_next_conduction_band_of_its_spin_eV": 0.07, "hole_mass_mₑ": "over 50", "hole_masses_by_direction_mₑ": {"along b": "over 50", "at 11° from a": "over 50", "at 11° from the normal to the ab plane": "over 50"}, "hole_density_of_states_mass_mₑ": 28, "effective_density_of_valence_states_at_300_K_per_cm3": 3.8e+21, "valence_top_at": "zone-boundary point k = (0.5, 0.5, 0)", "distance_to_the_next_valence_band_of_its_spin_eV": 0.14}, "ground_state": {"method": "r²SCAN+U", "program": "dft", "energy_above_hull_meV_per_atom": 24, "magnetic_order": "antiferromagnetic"}, "notes_on_the_results": {"notes": ["Holes, whose edge lies at the zone-boundary point k = (0.5, 0.5, 0): 110 mₑ along b, 130 at 11° from a and 480 at 11° from the normal to the ab plane, with a harmonic mean of 160. Their density-of-states mass, with all bands and valleys, is 28.4 mₑ. At the edge's own wavevector, the next band of its spin lies 0.35 eV lower. Among the states within 0.1 eV of the edge, that vertical distance falls to about 0.14 eV.", "HSE06 puts the conduction bottom at Γ, so the electrons' masses may differ from these.", "HSE06 puts the valence top at Γ, so the holes' masses may differ from these."], "on_the_method": {"known_error": "We have no test on magnets or on bands as narrow as its electrons' and holes', whose masses depend strongly on the functional and the U, and whose real carriers often hop as small polarons."}}, "run_times": {"this_property": ["r²SCAN+U single point with band energies, 5 runs (16 atoms, 180 k-points, spin-polarised): from 93 s (bands at 134 k-points) to 2.4 min (bands at 296 k-points) on 16 vCPUs (Intel Xeon), summing to 10 min.", "BoltzTraP2, band interpolation and Boltzmann transport (16 atoms, 18 bands, 513 irreducible k-points): 13 s on 4 vCPUs (AMD EPYC).", "Together these used 2.7 vCPU-hours."]}}